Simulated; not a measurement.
{"formula": "LaAl3H12", "space_group": "R-3m", "property": "relaxed structure and formation energy", "method": {"name": "r²SCAN", "program": "dft", "known_error": "On compounds other than oxides and halides in our tests, it missed measured formation enthalpies by 0.06 eV per atom and volumes by 1.6% on average. Its competing phases and elements may have used any of our builds. Put on one zero, their energies agreed within 0.13 meV per atom in nine of ten, but about one magnetic run in fifty ended in another state."}, "notes": ["A learned potential took the relaxation's first steps, and DFT finished it. No distortion of lower symmetry was looked for, except any that an order of spins or orbitals brings, so the crystal may be unstable against one.", "The hull is built from a list of measured and predicted phases of these elements, in the same method. Most of those were relaxed by a learned potential and then loosely by DFT, which in a few left the potential's cell as it was.", "The formation energy leaves out zero-point energy, which matters with so much hydrogen.", "A label such as H1 counts that element's sites, in the structure's order.", "The formation energy is relative to double hcp La, fcc Al and H₂ molecules.", "Our list of phases has no other structure of this formula, so none was compared.", "The gap in r²SCAN is typically 20 to 30% too narrow, by our tests."], "values": {"formation_energy_eV_per_atom": -0.198, "energy_above_hull_meV_per_atom": 50, "cohesive_energy_eV_per_atom": 2.87, "band_gap_eV": 3.83, "gap_is_direct": false, "least_direct_gap_eV": 4.05, "density_g_per_cm3": 1.95, "volume_Å3_per_atom": 12.37, "magnetic_order": "none", "dimensions_of_bonding": 3, "is_polar": false, "nearest_neighbours_Å": {"Al–H": 1.64, "La–H": 2.39}, "neighbours": {"La": "12 H (6 at 2.39 and 6 at 2.48 Å) and 6 Al at 3.15 Å [distorted LaH₁₂ icosahedron]", "Al": "6 H (2 at 1.64 and 4 at 1.79 Å) and 2 La at 3.15 Å (La–Al–La 180°) [AlH₆ octahedron, angles 84 to 96°]", "H1": "2 Al at 1.79 Å (143° apart) and 1 La at 2.48 Å", "H2": "1 Al at 1.64 Å and 1 La at 2.39 Å"}, "shortest_distances_of_other_pairs_Å": {"Al–Al": 3.41}, "lowest_mixture_of_other_formulas": [{"formula": "AlH3", "space_group": "R-3c", "share_of_atoms": 0.5, "formation_energy_eV_per_atom": -0.068, "structure_is_from": "the Materials Project"}, {"formula": "LaAlH6", "space_group": "R-3m", "share_of_atoms": 0.5, "formation_energy_eV_per_atom": -0.428, "structure_is_from": "the Materials Project"}], "energy_above_that_mixture_meV_per_atom": 50}, "structure": {"cell": {"a": 6.81, "c": 14.786}, "sites": [["La", "3a", 0, 0, 0], ["Al", "9d", 0.5, 0, 0.5], ["H", "18h", 0.117, 0.883, 0.1398], ["H", "18h", 0.1438, 0.8562, 0.7237]], "relaxed_in": "r²SCAN", "before_relaxation": {"source": "a calculated one from the Alexandria database", "space_group": "R-3m", "cell": {"a": 6.731, "c": 14.645}, "sites": [["La", "3a", 0, 0, 0], ["Al", "9d", 0.5, 0, 0.5], ["H", "18h", 0.1198, 0.8802, 0.1373], ["H", "18h", 0.1407, 0.8593, 0.7223]]}}, "notes_on_the_results": {"notes": ["Through its 12 H, La shares faces with 6 Al. Through its 6 H, Al shares faces with 2 La, and corners with 4 Al (Al–H–Al 143°).", "No moments survive from a start with parallel spins.", "The band gap is indirect, from the zone-boundary point k = (0, 0.5, 1) to the zone-boundary point k = (0.5, 0, 0.5). The least direct gap lies at the zone-boundary point k = (0, 0.5, 1). Here k is in the reciprocal axes of the conventional cell."]}, "run_times": {"relaxation_and_ground_state": ["The learned potential PET-MAD, first guess at the structure, which DFT may not use (16 atoms): 13 s on 4 vCPUs (AMD EPYC).", "r²SCAN single point, 2 runs (16 atoms): 5 s (50 k-points, spin-polarised) and 6 s (6×6×6 k-mesh) on 4 vCPUs (AMD EPYC).", "r²SCAN relaxation (16 atoms, 50 k-points, 5 steps): 5 s on 4 vCPUs (AMD EPYC).", "r²SCAN single point with band energies, 3 runs (16 atoms, 4×4×4 k-mesh): from 5 s (bands at 15 k-points) to 7 s (bands at 40 k-points) on 4 vCPUs, summing to 18 s.", "Together these used 3.1 vCPU-minutes."]}}